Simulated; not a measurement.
{"material": "amorphous Be₀.₈Ti₀.₂O₁.₂ on InGaAs₂", "family": "amorphous insulators on silicon, germanium and other cubic channels", "design": {"channel": "InGaAs2", "host": "Be", "guest": "Ti", "share": 0.2, "nitrogen": 0}, "what": "one periodic stack of amorphous Be₀.₈Ti₀.₂O₁.₂ and InGaAs₂(001), with two interfaces", "formula": "Be68Ga24In24Ti17As40O114", "method": "A stack is periodic, with two abrupt interfaces on InGaAs₂(001), and has no native oxide, interlayer, hydrogen or fixed charge. Both of the channel's faces end in Ga and In. The insulator has just enough extra anions to take the electrons of the faces' cut bonds. The channel is an unstrained, ordered cell of eight atoms, and not a random alloy. The insulator was melted and quenched between the faces by the learned potential PET-MAD, with every mass set to 25 u, under restraints that keep the channel whole, its back bonds free of anions, the anions apart and the film unpolarised. Then r²SCAN relaxed it for up to about eight steps at one k-point, with the channel's inner planes held, and lined up the two sides by the potentials at their atoms. The insulator's edges are medians over 6 cells of the glass alone, which PET-MAD quenched and r²SCAN relaxed. They are from PBE0 with 1/ε∞ of exact exchange, in one snapshot of PET-MAD's zero-point and 300 K vibrations. The channel's edges are HSE06's at r²SCAN's lattice, with the valence edge raised as spin–orbit coupling raises r²SCAN's. The code is our DFT code, but for the channel's lattice and spin–orbit shift and the glass's ε∞, which are VASP's.", "check_against_measurements": {"summary": "This method failed its check, against internal photoemission from one group on 12 channels and photoemission from seven groups on silicon. Between channels, a change in the insulator's conduction edge over the channel's valence edge was 0.68 eV off (root mean square), where 0.5 was allowed and predicting no change gives 0.70. A change of insulator was 0.69 eV off for electrons, against 0.64, and 0.87 for holes, against 0.92. Without silica, both were about twice as far off as predicting no change. Against internal photoemission, the conduction edges of insulators other than silica lay 0.5 eV too low on silicon, on average, and 0.5 eV too high on germanium. Barriers for holes were 0.7 eV too high on average, and Al₂O₃'s and HfO₂'s on silicon 0.9 to 2.3 eV too high. Nine of the alloy channels weren't compared, SiGe among them. The channel's gap, which the barrier for electrons subtracts, is unchecked, as are the density, the permittivity and the bonds.", "properties": {}}, "caveats": ["The potential feels no long-range field, and it sets where the ions near the interface end up, and so the interface's dipole. Melting eight pairs again in r²SCAN moved their mean barriers by up to 0.7 eV, and the standard errors leave that out.", "A stack has a gap if r²SCAN gives it over 0.3 eV at its one k-point. The others are averaged in, and the mean is unsound if they are the majority.", "By our own rule, a cell is partly crystallised if its cations' strongest Bragg peak is over half a perfect crystal's. Glassy ones have 0.15 to 0.4 of it, and some lie between.", "The hybrid's gaps of these glasses can miss those of real films by about 2 eV either way. Silica's is 9.9 eV against a measured 8.9 (Afanas'ev and Stesmans, 2000)."], "this_stack": {"electron_barrier_ev": 2.311, "hole_barrier_ev": 3.294, "r2scan_gap_at_one_k_point_ev": 1.555}, "mean_of_all_stacks": {"electron_barrier_ev": 2.353, "hole_barrier_ev": 3.252, "percent_with_a_gap": 100.0}, "partly_crystallised": false, "strongest_bragg_peak_of_the_cations": 0.138, "mean_atom_of_the_channel_faces": {"bonds_to_insulator_anions": 2.312, "bonds_to_insulator_cations": 0.5, "bonds_along_the_face": 0.0, "share_with_under_four_bonds": 0.062}, "largest_force_left_ev_angstrom": 0.067, "quench_ps": 15.0, "structure_from_learned_potential": {"lattice_angstrom": [[11.782, 0.0, 0.0], [0.0, 11.782, 0.0], [0.0, 0.0, 31.272]], "sites_fractional": [["Ga", 0.04, 0.029, 0.4529], ["In", 0.2376, 0.2497, 0.4743], ["Ga", 0.0025, 0.5329, 0.4682], ["In", 0.245, 0.7273, 0.4905], ["Ga", 0.5155, 0.0422, 0.4684], ["In", 0.7317, 0.2396, 0.4802], ["Ga", 0.5352, 0.5017, 0.4624], ["In", 0.7338, 0.742, 0.4698], ["As", 0.1037, 0.379, 0.4259], ["As", 0.3809, 0.1427, 0.422], ["As", 0.1315, 0.8602, 0.4256], ["As", 0.3878, 0.6304, 0.4285], ["As", 0.6319, 0.3634, 0.4187], ["As", 0.8788, 0.1339, 0.4262], ["As", 0.6088, 0.8852, 0.427], ["As", 0.8867, 0.6472, 0.4194], ["Ga", 0.998, 0.2566, 0.3769], ["In", 0.2552, 0.0015, 0.3774], ["Ga", 0.0085, 0.76, 0.374], ["In", 0.2522, 0.5018, 0.3802], ["Ga", 0.5024, 0.2544, 0.3744], ["In", 0.7509, 0.0002, 0.3778], ["Ga", 0.4938, 0.7503, 0.3781], ["In", 0.7566, 0.5052, 0.3759], ["As", 0.1151, 0.125, 0.3296], ["As", 0.385, 0.375, 0.3296], ["As", 0.1151, 0.625, 0.3296], ["As", 0.385, 0.875, 0.3296], ["As", 0.6151, 0.125, 0.3296], ["As", 0.885, 0.375, 0.3296], ["As", 0.6151, 0.625, 0.3296], ["As", 0.885, 0.875, 0.3296], ["Ga", 0.0, 0.0, 0.2826], ["In", 0.25, 0.25, 0.2826], ["Ga", 0.0, 0.5, 0.2826], ["In", 0.25, 0.75, 0.2826], ["Ga", 0.5, 0.0, 0.2826], ["In", 0.75, 0.25, 0.2826], ["Ga", 0.5, 0.5, 0.2826], ["In", 0.75, 0.75, 0.2826], ["As", 0.1151, 0.375, 0.2355], ["As", 0.385, 0.125, 0.2355], ["As", 0.1151, 0.875, 0.2355], ["As", 0.385, 0.625, 0.2355], ["As", 0.6151, 0.375, 0.2355], ["As", 0.885, 0.125, 0.2355], ["As", 0.6151, 0.875, 0.2355], ["As", 0.885, 0.625, 0.2355], ["Ga", 0.0, 0.25, 0.1884], ["In", 0.25, 0.0, 0.1884], ["Ga", 0.0, 0.75, 0.1884], ["In", 0.25, 0.5, 0.1884], ["Ga", 0.5, 0.25, 0.1884], ["In", 0.75, 0.0, 0.1884], ["Ga", 0.5, 0.75, 0.1884], ["In", 0.75, 0.5, 0.1884], ["As", 0.1151, 0.125, 0.1413], ["As", 0.385, 0.375, 0.1413], ["As", 0.1151, 0.625, 0.1413], ["As", 0.385, 0.875, 0.1413], ["As", 0.6151, 0.125, 0.1413], ["As", 0.885, 0.375, 0.1413], ["As", 0.6151, 0.625, 0.1413], ["As", 0.885, 0.875, 0.1413], ["Ga", 0.0029, 0.0046, 0.092], ["In", 0.2524, 0.245, 0.0936], ["Ga", 0.9989, 0.4966, 0.098], ["In", 0.243, 0.7581, 0.0943], ["Ga", 0.5032, 0.9992, 0.0943], ["In", 0.7548, 0.248, 0.0908], ["Ga", 0.4997, 0.4987, 0.0962], ["In", 0.756, 0.7469, 0.0952], ["As", 0.1238, 0.39, 0.0529], ["As", 0.3815, 0.1102, 0.0464], ["As", 0.1156, 0.8832, 0.0439], ["As", 0.3911, 0.634, 0.0517], ["As", 0.6103, 0.3785, 0.0478], ["As", 0.8992, 0.1325, 0.0383], ["As", 0.6352, 0.8846, 0.0479], ["As", 0.8806, 0.6078, 0.0506], ["Ga", 0.0286, 0.2779, 0.9987], ["In", 0.2922, 0.9606, 0.9911], ["Ga", 0.9968, 0.7349, 0.0091], ["In", 0.2505, 0.5238, 0.0052], ["Ga", 0.4638, 0.2755, 0.0082], ["In", 0.7572, 0.0037, 0.9924], ["Ga", 0.5219, 0.7463, 0.0086], ["In", 0.7232, 0.5223, 1.0], ["Be", 0.4952, 0.7504, 0.8616], ["O", 0.4734, 0.4343, 0.508], ["Ti", 0.9174, 0.377, 0.652], ["O", 0.8493, 0.1369, 0.8798], ["O", 0.8279, 0.7876, 0.6193], ["Be", 0.9986, 0.3579, 0.8637], ["O", 0.4842, 0.6125, 0.8685], ["Be", 0.5677, 0.1286, 0.7407], ["O", 0.2732, 0.6846, 0.6986], ["Be", 0.524, 0.0251, 0.6048], ["O", 0.5871, 0.7628, 0.6098], ["O", 0.5335, 0.0547, 0.7004], ["Be", 0.5779, 0.0573, 0.8081], ["Be", 0.578, 0.4506, 0.8345], ["O", 0.5064, 0.1506, 0.5916], ["O", 0.8749, 0.3583, 0.8788], ["Ti", 0.1164, 0.2806, 0.7959], ["O", 0.8515, 0.9372, 0.768], ["Be", 0.4615, 0.8131, 0.6243], ["Be", 0.4862, 0.152, 0.5387], ["Be", 0.621, 0.3122, 0.6897], ["Be", 0.6725, 0.4179, 0.9103], ["Be", 0.1859, 0.2176, 0.6412], ["O", 0.1905, 0.6516, 0.8913], ["Be", 0.7616, 0.5981, 0.8566], ["O", 0.7173, 0.6619, 0.6834], ["O", 0.4281, 0.8408, 0.9778], ["Be", 0.7419, 0.1705, 0.7852], ["Be", 0.5478, 0.6356, 0.605], ["O", 0.4438, 0.0198, 0.521], ["O", 0.9724, 0.3789, 0.9589], ["Ti", 0.3406, 0.1998, 0.7827], ["Be", 0.1904, 0.5247, 0.8176], ["Be", 0.5215, 0.5588, 0.7622], ["O", 0.5046, 0.1562, 0.8831], ["Be", 0.0218, 0.458, 0.7661], ["Be", 0.5325, 0.5104, 0.6819], ["O", 0.1937, 0.6299, 0.7877], ["Be", 0.5127, 0.0264, 0.8801], ["Be", 0.1728, 0.1577, 0.9257], ["Be", 0.2063, 0.5107, 0.5317], ["Ti", 0.3026, 0.5918, 0.7432], ["O", 0.9188, 0.243, 0.6832], ["O", 0.7542, 0.6735, 0.8978], ["O", 0.3416, 0.3633, 0.9949], ["Be", 0.8747, 0.3978, 0.9264], ["O", 0.3511, 0.3244, 0.9089], ["O", 0.959, 0.5797, 0.5919], ["Be", 0.3752, 0.3595, 0.5291], ["O", 0.6909, 0.2287, 0.8261], ["Be", 0.4682, 0.8555, 0.9313], ["O", 0.2922, 0.4967, 0.849], ["Ti", 0.8539, 0.799, 0.9163], ["O", 0.4062, 0.8576, 0.7582], ["Be", 0.6647, 0.8723, 0.8423], ["O", 0.3727, 0.2255, 0.5309], ["O", 0.5966, 0.7694, 0.8228], ["Be", 0.7682, 0.5098, 0.5175], ["Ti", 0.1365, 0.7574, 0.9243], ["Be", 0.7266, 0.9578, 0.7451], ["O", 0.6447, 0.981, 0.6199], ["Be", 0.8242, 0.3172, 0.556], ["O", 0.6422, 0.4431, 0.6911], ["Be", 0.3442, 0.3665, 0.8572], ["Be", 0.5346, 0.3445, 0.7592], ["Be", 0.393, 0.6921, 0.5562], ["O", 0.2376, 0.266, 0.6006], ["O", 0.773, 0.0243, 0.703], ["O", 0.6693, 0.2868, 0.9002], ["O", 0.4934, 0.3653, 0.8567], ["Be", 0.9144, 0.6509, 0.7892], ["Ti", 0.8843, 0.0595, 0.569], ["Be", 0.4331, 0.44, 0.6238], ["Be", 0.6555, 0.7237, 0.7197], ["Be", 0.5299, 0.2343, 0.6292], ["O", 0.9958, 0.7526, 0.8008], ["O", 0.6123, 0.6506, 0.9749], ["O", 0.0878, 0.4279, 0.8878], ["Be", 0.977, 0.1263, 0.8665], ["O", 0.2405, 0.2589, 0.6836], ["O", 0.8665, 0.0874, 0.6282], ["Be", 0.934, 0.5876, 0.7059], ["O", 0.2402, 0.9699, 0.8586], ["Be", 0.9894, 0.6296, 0.5425], ["O", 0.2096, 0.4698, 0.9445], ["O", 0.02, 0.9961, 0.5503], ["O", 0.562, 0.4484, 0.7862], ["O", 0.1351, 0.1033, 0.4898], ["O", 0.2258, 0.8873, 0.9348], ["O", 0.7967, 0.8667, 0.8518], ["O", 0.5145, 0.6192, 0.557], ["O", 0.007, 0.7608, 0.5598], ["Be", 0.7877, 0.0618, 0.9111], ["Be", 0.2901, 0.186, 0.5681], ["Be", 0.7336, 0.5304, 0.6896], ["Be", 0.6073, 0.1921, 0.9291], ["O", 0.2777, 0.2853, 0.8253], ["Be", 0.4303, 0.5191, 0.5433], ["O", 0.8582, 0.49, 0.6864], ["O", 0.5918, 0.151, 0.5019], ["Be", 0.9677, 0.1274, 0.664], ["O", 0.2466, 0.0626, 0.5636], ["Be", 0.6424, 0.6304, 0.5396], ["O", 0.6502, 0.853, 0.7304], ["Be", 0.274, 0.8827, 0.7497], ["O", 0.5507, 0.4682, 0.9301], ["Be", 0.0761, 0.5186, 0.6092], ["O", 0.607, 0.2563, 0.7349], ["Be", 0.5859, 0.2509, 0.8597], ["O", 0.4317, 0.9562, 0.906], ["O", 0.1971, 0.1661, 0.7671], ["O", 0.5001, 0.2224, 0.9557], ["Be", 0.4049, 0.1904, 0.9191], ["O", 0.4319, 0.9326, 0.6013], ["O", 0.253, 0.3947, 0.5099], ["O", 0.6624, 0.5798, 0.4893], ["Ti", 0.002, 0.7395, 0.6213], ["O", 0.1173, 0.6825, 0.9757], ["O", 0.9598, 0.5686, 0.7537], ["Ti", 0.9186, 0.8901, 0.817], ["Be", 0.1891, 0.5175, 0.8961], ["O", 0.3632, 0.7205, 0.6073], ["O", 0.3843, 0.7968, 0.8391], ["O", 0.3152, 0.5983, 0.5339], ["Be", 0.3857, 0.5904, 0.8378], ["Ti", 0.1127, 0.9818, 0.6765], ["O", 0.0082, 0.0027, 0.8366], ["Be", 0.2758, 0.3489, 0.9511], ["Ti", 0.7098, 0.8391, 0.5859], ["O", 0.1859, 0.8833, 0.5287], ["O", 0.3881, 0.4214, 0.5773], ["Ti", 0.599, 0.6192, 0.9126], ["O", 0.0527, 0.4249, 0.646], ["Be", 0.0927, 0.3895, 0.9351], ["Ti", 0.3457, 0.9351, 0.5518], ["O", 0.9375, 0.6937, 0.6768], ["Ti", 0.505, 0.9072, 0.7146], ["O", 0.1629, 0.4768, 0.577], ["Be", 0.1206, 0.0142, 0.8637], ["O", 0.5974, 0.9827, 0.8469], ["O", 0.6949, 0.761, 0.5352], ["O", 0.0116, 0.332, 0.7522], ["O", 0.0255, 0.2395, 0.8381], ["O", 0.4035, 0.3084, 0.7482], ["Be", 0.8833, 0.0461, 0.7366], ["O", 0.0702, 0.8702, 0.6374], ["O", 0.7706, 0.3765, 0.5177], ["O", 0.8471, 0.1916, 0.5441], ["O", 0.6214, 0.6449, 0.7552], ["O", 0.2356, 0.4593, 0.7326], ["Be", 0.3006, 0.9821, 0.9038], ["O", 0.4657, 0.3309, 0.6553], ["O", 0.4169, 0.6287, 0.7889], ["O", 0.2947, 0.1057, 0.9295], ["O", 0.1075, 0.6015, 0.5066], ["O", 0.4673, 0.8204, 0.6736], ["O", 0.8983, 0.5594, 0.5123], ["O", 0.7679, 0.4583, 0.9421], ["O", 0.826, 0.9473, 0.9326], ["Ti", 0.7192, 0.0811, 0.655], ["O", 0.7956, 0.6426, 0.8116], ["O", 0.3016, 0.4737, 0.6469], ["Be", 0.2568, 0.3979, 0.5944], ["Be", 0.2795, 0.8718, 0.8304], ["O", 0.4687, 0.1105, 0.7867], ["O", 0.674, 0.5017, 0.8649], ["O", 0.7322, 0.5577, 0.5654], ["O", 0.3853, 0.8001, 0.5266], ["O", 0.0844, 0.102, 0.8977], ["O", 0.0982, 0.1183, 0.6453], ["Be", 0.8156, 0.7219, 0.6619], ["O", 0.5476, 0.7731, 0.9083], ["Ti", 0.3292, 0.3672, 0.6962], ["O", 0.2281, 0.9433, 0.7094], ["Be", 0.9253, 0.2488, 0.7338], ["O", 0.8505, 0.3842, 0.5978], ["Be", 0.1467, 0.0317, 0.533], ["O", 0.6643, 0.0602, 0.771], ["Be", 0.1283, 0.7445, 0.7921], ["Be", 0.6743, 0.6866, 0.7966], ["Be", 0.4399, 0.769, 0.795], ["O", 0.4464, 0.5274, 0.719], ["O", 0.9884, 0.0349, 0.7048], ["Be", 0.8434, 0.5177, 0.584], ["O", 0.1303, 0.6441, 0.6306], ["O", 0.6892, 0.0973, 0.9421], ["Be", 0.7832, 0.2532, 0.8688], ["O", 0.152, 0.2659, 0.9544], ["O", 0.508, 0.5475, 0.6364], ["Be", 0.4718, 0.3855, 0.9072], ["O", 0.8584, 0.1652, 0.7607], ["O", 0.0959, 0.4417, 0.8069], ["Be", 0.0665, 0.8707, 0.5486], ["O", 0.88, 0.7602, 0.9707], ["O", 0.781, 0.9601, 0.5547], ["O", 0.2038, 0.8495, 0.7894], ["O", 0.6528, 0.2245, 0.6519], ["Ti", 0.2788, 0.632, 0.6441], ["O", 0.9989, 0.7951, 0.8971]]}, "structure_after_r2scan": {"lattice_angstrom": [[11.782, 0.0, 0.0], [0.0, 11.782, 0.0], [0.0, 0.0, 31.272]], "sites_fractional": [["Ga", 0.0381, 0.0208, 0.4524], ["In", 0.2365, 0.2391, 0.4725], ["Ga", 0.0041, 0.5256, 0.4666], ["In", 0.2476, 0.7141, 0.4892], ["Ga", 0.5159, 0.0335, 0.4679], ["In", 0.7285, 0.2313, 0.4772], ["Ga", 0.5349, 0.4927, 0.4623], ["In", 0.7341, 0.7305, 0.4714], ["As", 0.1023, 0.3717, 0.4253], ["As", 0.3823, 0.1357, 0.4216], ["As", 0.1302, 0.8533, 0.4254], ["As", 0.3895, 0.6247, 0.4281], ["As", 0.6304, 0.3581, 0.4172], ["As", 0.8802, 0.1294, 0.4253], ["As", 0.6101, 0.8766, 0.4279], ["As", 0.888, 0.6448, 0.4194], ["Ga", 0.9965, 0.2529, 0.3759], ["In", 0.2522, 0.9975, 0.3777], ["Ga", 0.007, 0.7587, 0.3735], ["In", 0.2502, 0.4983, 0.3805], ["Ga", 0.4993, 0.2507, 0.3739], ["In", 0.7487, 0.9964, 0.3782], ["Ga", 0.4939, 0.7487, 0.3781], ["In", 0.7559, 0.5037, 0.3762], ["As", 0.1151, 0.125, 0.3296], ["As", 0.385, 0.375, 0.3296], ["As", 0.1151, 0.625, 0.3296], ["As", 0.385, 0.875, 0.3296], ["As", 0.6151, 0.125, 0.3296], ["As", 0.885, 0.375, 0.3296], ["As", 0.6151, 0.625, 0.3296], ["As", 0.885, 0.875, 0.3296], ["Ga", 0.0, 0.0, 0.2826], ["In", 0.25, 0.25, 0.2826], ["Ga", 0.0, 0.5, 0.2826], ["In", 0.25, 0.75, 0.2826], ["Ga", 0.5, 0.0, 0.2826], ["In", 0.75, 0.25, 0.2826], ["Ga", 0.5, 0.5, 0.2826], ["In", 0.75, 0.75, 0.2826], ["As", 0.1151, 0.375, 0.2355], ["As", 0.385, 0.125, 0.2355], ["As", 0.1151, 0.875, 0.2355], ["As", 0.385, 0.625, 0.2355], ["As", 0.6151, 0.375, 0.2355], ["As", 0.885, 0.125, 0.2355], ["As", 0.6151, 0.875, 0.2355], ["As", 0.885, 0.625, 0.2355], ["Ga", 0.0, 0.25, 0.1884], ["In", 0.25, 0.0, 0.1884], ["Ga", 0.0, 0.75, 0.1884], ["In", 0.25, 0.5, 0.1884], ["Ga", 0.5, 0.25, 0.1884], ["In", 0.75, 0.0, 0.1884], ["Ga", 0.5, 0.75, 0.1884], ["In", 0.75, 0.5, 0.1884], ["As", 0.1151, 0.125, 0.1413], ["As", 0.385, 0.375, 0.1413], ["As", 0.1151, 0.625, 0.1413], ["As", 0.385, 0.875, 0.1413], ["As", 0.6151, 0.125, 0.1413], ["As", 0.885, 0.375, 0.1413], ["As", 0.6151, 0.625, 0.1413], ["As", 0.885, 0.875, 0.1413], ["Ga", 0.0018, 0.0039, 0.0919], ["In", 0.2558, 0.242, 0.0934], ["Ga", 0.0004, 0.4947, 0.0984], ["In", 0.2447, 0.7568, 0.0939], ["Ga", 0.5035, 0.9981, 0.0943], ["In", 0.7549, 0.2467, 0.091], ["Ga", 0.4994, 0.4981, 0.0961], ["In", 0.7563, 0.7463, 0.0958], ["As", 0.1243, 0.3864, 0.0536], ["As", 0.3846, 0.1081, 0.0447], ["As", 0.1157, 0.8824, 0.0435], ["As", 0.3885, 0.6284, 0.0509], ["As", 0.6081, 0.3751, 0.0481], ["As", 0.8963, 0.1298, 0.0375], ["As", 0.6321, 0.8794, 0.0484], ["As", 0.8794, 0.6046, 0.052], ["Ga", 0.0285, 0.2741, 0.9999], ["In", 0.2927, 0.9548, 0.9912], ["Ga", 0.9997, 0.7285, 0.0114], ["In", 0.2429, 0.5219, 0.0041], ["Ga", 0.4618, 0.2765, 0.0067], ["In", 0.7501, 0.9994, 0.9931], ["Ga", 0.5209, 0.7402, 0.0087], ["In", 0.7236, 0.5179, 0.0017], ["Be", 0.4959, 0.721, 0.8578], ["O", 0.4762, 0.4198, 0.5074], ["Ti", 0.9206, 0.3585, 0.6497], ["O", 0.8434, 0.1195, 0.8825], ["O", 0.8229, 0.7651, 0.6204], ["Be", 0.9962, 0.3418, 0.866], ["O", 0.4906, 0.5788, 0.8593], ["Be", 0.5446, 0.0996, 0.7436], ["O", 0.2686, 0.6582, 0.6962], ["Be", 0.5205, 0.0099, 0.6058], ["O", 0.5826, 0.7466, 0.612], ["O", 0.4995, 0.0358, 0.7033], ["Be", 0.5901, 0.0638, 0.8131], ["Be", 0.552, 0.4569, 0.8406], ["O", 0.5072, 0.1352, 0.5921], ["O", 0.8766, 0.3415, 0.8856], ["Ti", 0.1083, 0.2619, 0.7964], ["O", 0.8419, 0.9213, 0.767], ["Be", 0.4557, 0.7981, 0.6248], ["Be", 0.4867, 0.1393, 0.5388], ["Be", 0.6321, 0.2847, 0.6945], ["Be", 0.6679, 0.4019, 0.9109], ["Be", 0.1873, 0.1955, 0.6404], ["O", 0.185, 0.6423, 0.8923], ["Be", 0.7571, 0.5841, 0.8593], ["O", 0.7155, 0.6373, 0.6856], ["O", 0.4289, 0.836, 0.9778], ["Be", 0.7083, 0.1625, 0.7739], ["Be", 0.54, 0.6202, 0.6064], ["O", 0.4458, 0.0064, 0.5205], ["O", 0.9739, 0.3834, 0.9625], ["Ti", 0.3342, 0.1827, 0.7828], ["Be", 0.1829, 0.505, 0.8163], ["Be", 0.5143, 0.5345, 0.7626], ["O", 0.4954, 0.139, 0.8855], ["Be", 0.0097, 0.4361, 0.7668], ["Be", 0.5304, 0.478, 0.6815], ["O", 0.1837, 0.6068, 0.7847], ["Be", 0.5078, 0.0092, 0.8799], ["Be", 0.166, 0.1421, 0.9269], ["Be", 0.2094, 0.4975, 0.5303], ["Ti", 0.2954, 0.5632, 0.7404], ["O", 0.916, 0.2259, 0.6815], ["O", 0.7503, 0.6615, 0.9003], ["O", 0.3352, 0.3575, 0.9941], ["Be", 0.8739, 0.393, 0.9313], ["O", 0.3344, 0.3052, 0.9089], ["O", 0.9586, 0.5605, 0.5902], ["Be", 0.3763, 0.3448, 0.5281], ["O", 0.6424, 0.1901, 0.8193], ["Be", 0.4543, 0.8338, 0.9297], ["O", 0.2819, 0.4867, 0.85], ["Ti", 0.8522, 0.7851, 0.9173], ["O", 0.3896, 0.836, 0.7588], ["Be", 0.6655, 0.8613, 0.8428], ["O", 0.3731, 0.2112, 0.5307], ["O", 0.6008, 0.7547, 0.827], ["Be", 0.7728, 0.4959, 0.516], ["Ti", 0.131, 0.7448, 0.9263], ["Be", 0.714, 0.9349, 0.744], ["O", 0.6405, 0.9644, 0.6202], ["Be", 0.8304, 0.2989, 0.553], ["O", 0.6427, 0.4159, 0.6934], ["Be", 0.34, 0.3531, 0.8588], ["Be", 0.5353, 0.3197, 0.765], ["Be", 0.3949, 0.6771, 0.5553], ["O", 0.2337, 0.2494, 0.5995], ["O", 0.7614, 0.002, 0.7008], ["O", 0.6676, 0.2705, 0.8973], ["O", 0.4844, 0.3493, 0.8612], ["Be", 0.9045, 0.6303, 0.7896], ["Ti", 0.8859, 0.0406, 0.5668], ["Be", 0.4313, 0.422, 0.6229], ["Be", 0.6488, 0.7, 0.7209], ["Be", 0.5295, 0.2172, 0.6304], ["O", 0.9858, 0.7328, 0.7996], ["O", 0.6119, 0.6426, 0.9753], ["O", 0.0813, 0.4199, 0.8877], ["Be", 0.9717, 0.1082, 0.8673], ["O", 0.2467, 0.2296, 0.6826], ["O", 0.8704, 0.069, 0.6263], ["Be", 0.9285, 0.5664, 0.7057], ["O", 0.2294, 0.9411, 0.86], ["Be", 0.9894, 0.6155, 0.5417], ["O", 0.206, 0.46, 0.9436], ["O", 0.0204, 0.9781, 0.5466], ["O", 0.5511, 0.4291, 0.7903], ["O", 0.1369, 0.0917, 0.4886], ["O", 0.2242, 0.87, 0.937], ["O", 0.7982, 0.8524, 0.8518], ["O", 0.5159, 0.6028, 0.5575], ["O", 0.0053, 0.7454, 0.5593], ["Be", 0.7715, 0.0411, 0.9104], ["Be", 0.2884, 0.171, 0.5667], ["Be", 0.732, 0.5059, 0.6896], ["Be", 0.5959, 0.1779, 0.9256], ["O", 0.2738, 0.2747, 0.8242], ["Be", 0.4318, 0.5036, 0.5429], ["O", 0.8571, 0.4685, 0.6842], ["O", 0.5917, 0.1418, 0.5015], ["Be", 0.9662, 0.1106, 0.6632], ["O", 0.2459, 0.0471, 0.5621], ["Be", 0.6436, 0.6112, 0.5402], ["O", 0.6406, 0.8299, 0.7286], ["Be", 0.2596, 0.8648, 0.7516], ["O", 0.543, 0.4545, 0.9314], ["Be", 0.0759, 0.5024, 0.6075], ["O", 0.6112, 0.2291, 0.7393], ["Be", 0.5725, 0.2385, 0.8579], ["O", 0.4239, 0.9335, 0.9024], ["O", 0.1872, 0.1478, 0.7689], ["O", 0.4958, 0.2379, 0.9508], ["Be", 0.3916, 0.1761, 0.918], ["O", 0.4286, 0.9175, 0.6012], ["O", 0.2556, 0.3819, 0.5083], ["O", 0.664, 0.5671, 0.4891], ["Ti", 0.9959, 0.7219, 0.621], ["O", 0.1186, 0.6678, 0.9784], ["O", 0.9477, 0.5464, 0.754], ["Ti", 0.914, 0.8747, 0.8153], ["Be", 0.1876, 0.5064, 0.8945], ["O", 0.3643, 0.7001, 0.6065], ["O", 0.3684, 0.7507, 0.8386], ["O", 0.3184, 0.584, 0.5324], ["Be", 0.371, 0.5881, 0.8376], ["Ti", 0.1029, 0.9638, 0.6771], ["O", 0.0015, 0.9889, 0.8361], ["Be", 0.2664, 0.3376, 0.9515], ["Ti", 0.7055, 0.8206, 0.5873], ["O", 0.1877, 0.8664, 0.5275], ["O", 0.3876, 0.4056, 0.5763], ["Ti", 0.5939, 0.5988, 0.9144], ["O", 0.0562, 0.4065, 0.644], ["Be", 0.0887, 0.387, 0.9354], ["Ti", 0.3469, 0.9209, 0.5507], ["O", 0.9351, 0.6723, 0.6769], ["Ti", 0.4929, 0.8873, 0.7161], ["O", 0.1667, 0.4646, 0.5761], ["Be", 0.1118, 0.9922, 0.8648], ["O", 0.6034, 0.9731, 0.8502], ["O", 0.692, 0.7437, 0.5367], ["O", 0.0013, 0.3104, 0.7528], ["O", 0.0188, 0.2239, 0.8404], ["O", 0.4071, 0.2843, 0.7474], ["Be", 0.869, 0.0304, 0.7354], ["O", 0.0609, 0.8533, 0.6373], ["O", 0.7817, 0.3625, 0.5148], ["O", 0.8484, 0.1723, 0.5425], ["O", 0.6118, 0.6259, 0.7577], ["O", 0.2321, 0.4286, 0.7317], ["Be", 0.293, 0.9603, 0.9041], ["O", 0.4623, 0.3142, 0.6539], ["O", 0.4035, 0.6049, 0.7851], ["O", 0.289, 0.087, 0.9308], ["O", 0.1099, 0.589, 0.5058], ["O", 0.4516, 0.8055, 0.6739], ["O", 0.8991, 0.5513, 0.5103], ["O", 0.7599, 0.4394, 0.9453], ["O", 0.8099, 0.9299, 0.9337], ["Ti", 0.725, 0.0628, 0.6519], ["O", 0.7889, 0.6229, 0.8135], ["O", 0.2997, 0.4526, 0.6458], ["Be", 0.2563, 0.382, 0.5947], ["Be", 0.2667, 0.8405, 0.8327], ["O", 0.4552, 0.0904, 0.7894], ["O", 0.672, 0.4869, 0.8688], ["O", 0.7342, 0.5369, 0.5642], ["O", 0.3885, 0.786, 0.5261], ["O", 0.0794, 0.0824, 0.8987], ["O", 0.0959, 0.0998, 0.6451], ["Be", 0.8118, 0.6992, 0.6631], ["O", 0.5184, 0.7372, 0.9079], ["Ti", 0.3316, 0.3417, 0.6955], ["O", 0.2126, 0.9221, 0.7114], ["Be", 0.9144, 0.2314, 0.7324], ["O", 0.8543, 0.3637, 0.5955], ["Be", 0.1481, 0.0155, 0.5308], ["O", 0.6466, 0.0318, 0.7682], ["Be", 0.1168, 0.7197, 0.7908], ["Be", 0.6673, 0.6679, 0.7989], ["Be", 0.4069, 0.7389, 0.791], ["O", 0.4429, 0.5002, 0.718], ["O", 0.9772, 0.0194, 0.704], ["Be", 0.8436, 0.4973, 0.5833], ["O", 0.1264, 0.6283, 0.6291], ["O", 0.6749, 0.0837, 0.9416], ["Be", 0.7925, 0.2401, 0.8819], ["O", 0.1437, 0.2537, 0.9545], ["O", 0.5108, 0.5251, 0.6366], ["Be", 0.466, 0.3534, 0.915], ["O", 0.8365, 0.152, 0.7564], ["O", 0.0879, 0.4228, 0.8063], ["Be", 0.0671, 0.853, 0.5466], ["O", 0.8872, 0.7476, 0.9707], ["O", 0.7802, 0.9411, 0.556], ["O", 0.1923, 0.8251, 0.7911], ["O", 0.6499, 0.2023, 0.6548], ["Ti", 0.2746, 0.6103, 0.6416], ["O", 0.998, 0.7874, 0.8976]]}, "definitions": "The barrier for holes is the channel's valence edge less the insulator's, and that for electrons is the insulator's conduction edge less the channel's. By our own rule, the glass's valence edge passes over one filled level for every 20 anions, which in oxides usually puts it 0.2 to 0.7 eV under the highest, and with nitrogen can put it further. Its conduction edge passes over up to as many empty levels that are spread over fewer than ten atoms.", "run_times": ["r²SCAN and HSE06 on the channel's crystal in our DFT code (8 atoms): 279 s on 16 vCPUs (AMD EPYC).", "melt, quench and vibrations of the glass with PET-MAD, 6 runs (132 atoms): 2,782 to 10,249 s each on 4 vCPUs (AMD EPYC).", "r²SCAN relaxation of the glass in our DFT code, 6 runs (132 atoms): 163 to 365 s each on 16 vCPUs (AMD EPYC, Intel Xeon).", "levels of the glass in our DFT code, once with HSE06 and twice with dielectric-dependent PBE0, 6 runs (132 atoms): 193 to 381 s each on 16 vCPUs (AMD EPYC).", "melt and quench of the insulator on the channel with PET-MAD, 10 runs (287 atoms): 1,102 to 2,551 s each on 16 vCPUs (AMD EPYC, Intel Xeon).", "r²SCAN relaxation of the stack in our DFT code, 10 runs (287 atoms): 243 to 424 s each on 16 vCPUs (AMD EPYC, Intel Xeon)."]}